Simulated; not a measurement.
{"property": "hyperfine couplings of a paramagnetic defect, as ESR and ENDOR would see them", "host": "bixbyite Y₂O₃", "formula": "Y2O3", "defect": "a vacancy of O", "symbol": "v_O", "charge": 1, "spin_S": "1/2", "method": "Every coupling is calculated by DFT, and not measured, in the plane-wave PAW program VASP 6.6.1 (a patched build), with the tensors as in Szász, Hornos, Marsman and Gali (Phys. Rev. B 88, 075202). Each is under its method's name: the screened hybrid HSE06; DD-PBE0, an unscreened hybrid with a share of 1/ε∞ = 0.267 of exact exchange (with ε∞ from r²SCAN in our DFT code); the meta-GGA r²SCAN; or the GGA PBEsol. With less exact exchange a trapped carrier tends to spread further. The cell has 160 sites, on r²SCAN's lattice from our DFT code, with the Γ point alone, a cutoff of 400 eV and the PAW files O and Y_sv. The starting structure and the spin came from an earlier search over sites, shapes and spins, in r²SCAN and HSE06 in our DFT code. HSE06 relaxed it at that spin, aiming at forces under 0.05 eV/Å. Each method was then made self-consistent at that one structure and spin, from HSE06's orbitals. The contact term includes VASP's perturbative term for the core's polarisation at O, which VASP finds with a GGA's potential in every method. It leaves out the frozen core's polarisation at Y. The calculation is scalar-relativistic, with no spin–orbit coupling, and so has no g shift and no orbital term. It has no vibrations either. Nuclear spins, moments and abundances are from EasySpin's table, after Stone (IAEA INDC(NDS)-0658 and 0650).", "lab_check": "Couplings of a host's own d metal, or of a guest like it, with spin in its d shell are hardly checked, and may be as poor as those of other transition metals. For transition-metal guests' own nuclei, the method missed its check against 28 measured couplings: HSE06's median error in a coupling's size was 39%, with 8 within 30%. DD-PBE0's was 39%, r²SCAN's 51% and PBEsol's 48%. Even the 16 d³ and d⁵ ions of V to Fe, which have little orbital moment, were all too small in size in HSE06, by 30 to 57%. The 5 d⁷ and d⁸ ions of Co, Ni and Cu, whose orbital term is left out, were all too large, by 15 to 216%. For nuclei other than transition-metal guests' own, the method passed its check against 73 measured couplings of 45 centres: HSE06's median error in a coupling's size was 7%, with 65 within 30%. DD-PBE0's was 7%, r²SCAN's 10% and PBEsol's 19%. HSE06's median error in 16 measured quadrupole couplings' sizes was 8%, and 58 of 71 centres had the point group of their source's model. Signs weren't checked, and many of the measured values were read from abstracts or from others' tables. Another 8 measured centres have no finished calculation.", "known_error": "In tests in HSE06 on a few centres, the largest coupling of the atom with the most spin changed by up to 7% in a cell twice as large (5 centres, in SiC, AlN, Si₃N₄ and HfO₂), by up to 3% with a higher cutoff and finer grids (9 centres), and by under 1% when relaxed further (10). In the first two of those tests, weaker couplings changed by up to 11% and 6%. All of those were at the Γ point. For five more centres in smaller cells of InGaZnO₄, In₂O₃ and ZnO, three of them at a mean-value point, the higher cutoff and finer grids changed none by over 4%. In narrower gaps the spin reaches further, and the errors are larger: for Se⁺ in Si, in PBEsol, 512 sites on a mesh changed the nearest Si's coupling by about 20%, and a weaker one by over a factor of two. Each PAW file was tested on a few small radicals or free ions, against all-electron X2C in PySCF in the same functional, with the coupling's operator by our own code. Each isotope below has VASP's error in a for the worst test with s-like spin, and for the worst with pure p or d spin, whose a comes from polarisation alone, where there was such a test. Those errors are percentages of the all-electron HSE06 value, and a positive one lies on the side away from zero. With p or d spin, much of r²SCAN's and PBEsol's difference from HSE06 in a is this error in the core's treatment, so b and the atoms' spins compare the functionals more fairly. The field gradients weren't tested in that way. Quadrupole couplings of B, Zn, Ga, Ge and In may be somewhat off. Searching 61 defects again, with three times the random moves, found a lower state at 7 of their 183 stable charges (4%).", "definitions": "Couplings are for H = S·A·I, with the state's whole spin S, and include the sign of the isotope's magnetic moment. The isotropic part a is the contact term. The axial part b is half of the dipolar principal value of largest size, so an axial tensor has a + 2b along its axis and a − b across it. At g = 2, 28.0 MHz splits a line by 1 mT. Vzz is the electric field gradient's principal value of largest size, and η is |Vxx − Vyy|/|Vzz|. In the methods other than HSE06, b and Vzz are from the principal values whose axes lie nearest to HSE06's. An atom's spin is the net spin, in electrons, of all the space that is nearer to it than to any other atom, so a vacancy's is shared among its neighbours. The parts by angular momentum are those within its PAW sphere, which misses much of a diffuse orbital and can take in some of a neighbour's. Places are in Å from the defect's middle. They and the axes are in the Cartesian frame of the primitive cell below. A small v is a vacancy.", "notes": ["Spin lies in the d shell of Y. Except in high-spin d⁵ and octahedral d³, the missing orbital term can change its couplings by up to a factor of three, or even their sign."], "structure_in_HSE06": {"in_words": "A 4-fold site of O is empty.", "atoms_as_element_x_y_z_spin": ["Y -1.22 1.70 -1.10 0.22", "Y -0.86 -1.47 1.72 0.20", "Y 1.59 -1.46 -1.09 0.17", "Y 1.57 1.33 1.33 0.13", "O 0.11 2.78 0.45 0.03", "O 0.45 -2.78 0.35 0.03", "O 0.43 0.09 2.81 0.03", "O 2.81 -0.33 0.45 0.02", "O -2.29 0.01 -2.06 0.05"]}, "spin_on_all_atoms_by_element": {"HSE06": {"O": 0.26, "Y": 0.74}, "DD-PBE0": {"O": 0.26, "Y": 0.73}, "r²SCAN": {"O": 0.27, "Y": 0.73}, "PBEsol": {"O": 0.28, "Y": 0.72}}, "isotopes": {"⁸⁹Y": {"I": "1/2", "γ/2π_MHz/T": -2.095, "natural_abundance_percent": 100.0, "tests_on_radicals": {"with pure d spin": "none", "with s-like spin": {"all_electron_a_in_HSE06_MHz": -782, "VASP's_error_percent": {"HSE06": 3, "r²SCAN": 4, "PBEsol": 3}}, "VASP's_error_in_b_in_HSE06_percent": 8}}, "¹⁷O": {"I": "5/2", "γ/2π_MHz/T": -5.774, "Q_barn": -0.0256, "natural_abundance_percent": 0.038, "tests_on_radicals": {"with s-like spin": {"all_electron_a_in_HSE06_MHz": -275, "VASP's_error_percent": {"HSE06": 3, "r²SCAN": 15, "PBEsol": 6}}, "with pure p spin": {"all_electron_a_in_HSE06_MHz": -58.8, "VASP's_error_percent": {"HSE06": 5, "r²SCAN": 69, "PBEsol": 19}}, "VASP's_error_in_b_in_HSE06_percent": 2}}}, "about_the_shells": "No symmetry was imposed on the runs. The approximate point group has those of the crystal's operations that keep the nearby atoms within 0.07 Å (0.2 Å in a flexible network, if its bonds match), and the main spins and their couplings within 15%, in HSE06 or on a mesh if one was run. Spins and tensors are averaged over it, since the supercell and its k-point often have less symmetry than the defect. Where they split like nuclei by more than that, the group found is too low. A shell is the nuclei of one element that lie about as far from the defect's middle and whose principal values match within about 5% of the largest, by symmetry or by chance. Its values are their mean, and its place, neighbours and axis are those of one of them. Only the defect's own atoms, those with the most spin and the most strongly coupled are given, and none that lies nearly as close to the defect's image in the next cell. The values are for one frozen structure, whose spin can be gathered on fewer atoms than ESR finds. A real centre that hops or tunnels between like distortions shows their average, and one on another of the host's sites may differ.", "approximate_point_group": "C1", "shells": [{"nucleus": "⁸⁹Y", "count": 1, "role": "the one with the most spin in HSE06", "place_Å": "-1.22 1.70 -1.10", "neighbours": "5 O at 2.21 to 2.31 Å", "spin_on_each_atom": {"HSE06": 0.219, "DD-PBE0": 0.219, "r²SCAN": 0.216, "PBEsol": 0.208}, "spin_in_its_sphere_in_HSE06": {"s": 0.012, "p": 0.041, "d": 0.039, "f": 0.003}, "isotropic_a_MHz": {"HSE06": -60.5, "DD-PBE0": -60.7, "r²SCAN": -64.9, "PBEsol": -62.4}, "axial_b_MHz": {"HSE06": -6.19, "DD-PBE0": -6.24, "r²SCAN": -7.03, "PBEsol": -5.9}, "principal_values_in_HSE06_MHz": [-72.9, -54.8, -53.8], "axis_of_b_in_HSE06": "-0.48 0.75 -0.45"}, {"nucleus": "⁸⁹Y", "count": 1, "place_Å": "-0.86 -1.47 1.72", "from_the_nearest_atom_with_the_most_spin_Å": 4.25, "neighbours": "5 O at 2.18 to 2.30 Å", "spin_on_each_atom": {"HSE06": 0.201, "DD-PBE0": 0.201, "r²SCAN": 0.2, "PBEsol": 0.199}, "spin_in_its_sphere_in_HSE06": {"s": 0.011, "p": 0.03, "d": 0.052, "f": 0.002}, "isotropic_a_MHz": {"HSE06": -56.6, "DD-PBE0": -56.4, "r²SCAN": -59.9, "PBEsol": -61.7}, "axial_b_MHz": {"HSE06": -4.26, "DD-PBE0": -4.3, "r²SCAN": -4.87, "PBEsol": -4.06}, "principal_values_in_HSE06_MHz": [-65.1, -52.5, -52.1], "axis_of_b_in_HSE06": "-0.10 -0.64 0.76"}, {"nucleus": "⁸⁹Y", "count": 1, "place_Å": "1.59 -1.46 -1.09", "from_the_nearest_atom_with_the_most_spin_Å": 4.23, "neighbours": "5 O at 2.17 to 2.27 Å", "spin_on_each_atom": {"HSE06": 0.175, "DD-PBE0": 0.175, "r²SCAN": 0.172, "PBEsol": 0.168}, "spin_in_its_sphere_in_HSE06": {"s": 0.008, "p": 0.035, "d": 0.032, "f": 0.003}, "isotropic_a_MHz": {"HSE06": -42.5, "DD-PBE0": -42.5, "r²SCAN": -45.3, "PBEsol": -45.6}, "axial_b_MHz": {"HSE06": -5.32, "DD-PBE0": -5.36, "r²SCAN": -6.12, "PBEsol": -5.1}, "principal_values_in_HSE06_MHz": [-53.2, -37.3, -37.1], "axis_of_b_in_HSE06": "0.69 -0.65 -0.31"}, {"nucleus": "⁸⁹Y", "count": 1, "place_Å": "1.57 1.33 1.33", "from_the_nearest_atom_with_the_most_spin_Å": 3.71, "neighbours": "5 O at 2.16 to 2.29 Å", "spin_on_each_atom": {"HSE06": 0.127, "DD-PBE0": 0.127, "r²SCAN": 0.124, "PBEsol": 0.123}, "spin_in_its_sphere_in_HSE06": {"s": 0.005, "p": 0.026, "d": 0.028, "f": 0.004}, "isotropic_a_MHz": {"HSE06": -23.3, "DD-PBE0": -23.4, "r²SCAN": -22.7, "PBEsol": -25.0}, "axial_b_MHz": {"HSE06": -4.16, "DD-PBE0": -4.19, "r²SCAN": -4.7, "PBEsol": -4.08}, "principal_values_in_HSE06_MHz": [-31.6, -19.2, -19.0], "axis_of_b_in_HSE06": "0.56 0.51 0.66"}, {"nucleus": "¹⁷O", "count": 1, "place_Å": "-2.29 0.01 -2.06", "from_the_nearest_atom_with_the_most_spin_Å": 2.21, "neighbours": "4 Y at 2.21 to 2.37 Å", "spin_on_each_atom": {"HSE06": 0.048, "DD-PBE0": 0.049, "r²SCAN": 0.049, "PBEsol": 0.048}, "spin_in_its_sphere_in_HSE06": {"s": 0.001, "p": 0.014}, "isotropic_a_MHz": {"HSE06": -11.3, "DD-PBE0": -11.5, "r²SCAN": -13.3, "PBEsol": -10.9}, "core's_part_of_a_in_HSE06_MHz": 2.19, "axial_b_MHz": {"HSE06": -3.04, "DD-PBE0": -3.07, "r²SCAN": -3.52, "PBEsol": -2.84}, "principal_values_in_HSE06_MHz": [-17.4, -8.49, -8.05], "axis_of_b_in_HSE06": "0.66 -0.44 0.61", "quadrupole_coupling_eQVzz/h_MHz": {"HSE06": 0.84, "DD-PBE0": 0.85, "r²SCAN": 0.93, "PBEsol": 0.82}, "η_in_HSE06": 0.51}, {"nucleus": "¹⁷O", "count": 1, "place_Å": "0.43 0.09 2.81", "from_the_nearest_atom_with_the_most_spin_Å": 4.54, "neighbours": "4 Y at 2.24 to 2.34 Å", "spin_on_each_atom": {"HSE06": 0.033, "DD-PBE0": 0.033, "r²SCAN": 0.033, "PBEsol": 0.032}, "spin_in_its_sphere_in_HSE06": {"s": 0.001, "p": 0.009}, "isotropic_a_MHz": {"HSE06": -8.09, "DD-PBE0": -8.2, "r²SCAN": -9.33, "PBEsol": -7.57}, "core's_part_of_a_in_HSE06_MHz": 1.45, "axial_b_MHz": {"HSE06": -2.22, "DD-PBE0": -2.26, "r²SCAN": -2.56, "PBEsol": -1.92}, "principal_values_in_HSE06_MHz": [-12.5, -5.94, -5.8], "axis_of_b_in_HSE06": "0.23 -0.14 0.96", "quadrupole_coupling_eQVzz/h_MHz": {"HSE06": 0.63, "DD-PBE0": 0.64, "r²SCAN": 0.68, "PBEsol": 0.62}, "η_in_HSE06": 0.66}, {"nucleus": "¹⁷O", "count": 1, "place_Å": "0.11 2.78 0.45", "from_the_nearest_atom_with_the_most_spin_Å": 2.31, "neighbours": "4 Y at 2.24 to 2.34 Å", "spin_on_each_atom": {"HSE06": 0.032, "DD-PBE0": 0.032, "r²SCAN": 0.032, "PBEsol": 0.03}, "spin_in_its_sphere_in_HSE06": {"s": 0.001, "p": 0.006}, "isotropic_a_MHz": {"HSE06": -7.41, "DD-PBE0": -7.54, "r²SCAN": -8.39, "PBEsol": -6.91}, "core's_part_of_a_in_HSE06_MHz": 1.01, "axial_b_MHz": {"HSE06": -1.8, "DD-PBE0": -1.85, "r²SCAN": -2.03, "PBEsol": -1.36}, "principal_values_in_HSE06_MHz": [-11.0, -5.74, -5.48], "axis_of_b_in_HSE06": "0.13 0.99 0.08", "quadrupole_coupling_eQVzz/h_MHz": {"HSE06": -0.97, "DD-PBE0": -0.98, "r²SCAN": -1.05, "PBEsol": -0.95}, "η_in_HSE06": 0.61}, {"nucleus": "¹⁷O", "count": 1, "place_Å": "3.00 -2.77 -2.10", "from_the_nearest_atom_with_the_most_spin_Å": 6.23, "neighbours": "4 Y at 2.17 to 2.35 Å", "spin_on_each_atom": {"HSE06": 0.009, "DD-PBE0": 0.009, "r²SCAN": 0.01, "PBEsol": 0.01}, "spin_in_its_sphere_in_HSE06": {"s": 0.001, "p": 0.006}, "isotropic_a_MHz": {"HSE06": -7.99, "DD-PBE0": -7.92, "r²SCAN": -8.81, "PBEsol": -8.98}, "core's_part_of_a_in_HSE06_MHz": 0.92, "axial_b_MHz": {"HSE06": -1.32, "DD-PBE0": -1.31, "r²SCAN": -1.46, "PBEsol": -1.32}, "principal_values_in_HSE06_MHz": [-10.6, -6.68, -6.66], "axis_of_b_in_HSE06": "-0.56 0.56 0.61", "quadrupole_coupling_eQVzz/h_MHz": {"HSE06": -0.8, "DD-PBE0": -0.81, "r²SCAN": -0.87, "PBEsol": -0.78}, "η_in_HSE06": 0.5}], "agreement_between_methods": {"about": "Each is against HSE06. The overlap is 1 − Σ|s − s′|/Σ(|s| + |s′|) over all atoms, and is 1 where their spins are the same. The counts and the mean are over the shells above that have a principal value of 5 MHz or more in HSE06, and the mean is of the changes' sizes, in the principal value whose axis lies nearest to that of HSE06's largest. DD-PBE0 has nearly HSE06's share of exact exchange in this host, so their agreement is little test.", "DD-PBE0": {"overlap_of_the_atoms'_spins": 1.0, "shells_with_the_same_sign_of_a": "8 of 8", "same_strongest_shell": true, "mean_change_in_the_largest_principal_value_percent": 1}, "r²SCAN": {"overlap_of_the_atoms'_spins": 0.99, "shells_with_the_same_sign_of_a": "8 of 8", "same_strongest_shell": true, "mean_change_in_the_largest_principal_value_percent": 10}, "PBEsol": {"overlap_of_the_atoms'_spins": 0.97, "shells_with_the_same_sign_of_a": "8 of 8", "same_strongest_shell": true, "mean_change_in_the_largest_principal_value_percent": 7}}, "host_crystal": {"space_group": "Ia-3", "primitive_cell_Å": ["5.3045 5.3045 5.3045", "5.3045 -5.3045 -5.3045", "-5.3045 5.3045 -5.3045"], "supercell_matrix": [[-1, 1, 0], [0, -1, 1], [1, 2, 1]], "nearest_image_Å": 15}, "run_times": ["a rough start in PBEsol or PBEsol+U, an HSE06 relaxation, and the couplings in HSE06 and then in the three other methods, in VASP (159 atoms): 4,331 s on 32 vCPUs (Intel Xeon)."]}